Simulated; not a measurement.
{"formula": "Ca2PbUO6", "space_group": "R3", "property": "band gap", "method": {"name": "HSE06, without phonons or spin–orbit coupling, but for the values that name the coupling", "program": "dft", "known_error": "In our three tests on gaps that end in an empty f level, HSE06 without spin–orbit coupling lay 0 to 1.1 eV above the measured optical gap."}, "notes": ["The change that spin–orbit coupling makes to the gap is from HSE06 made self-consistent with it.", "Coordinates of k are in the reciprocal axes of the conventional cell."], "values": {"band_gap_eV": 3.13, "gap_type": "direct", "valence_top_at": "zone-boundary point k = (0.5, 0, 0.5)", "conduction_bottom_at": "zone-boundary point k = (0.5, 0, 0.5)", "least_direct_gap_eV": 3.13, "band_gap_with_spin_orbit_eV": 2.9, "gap_type_with_spin_orbit": "indirect, but nearly direct", "least_direct_gap_with_spin_orbit_eV": 2.91}, "structure": {"cell": {"a": 5.914, "c": 15.554}, "sites": [["Ca", "3a", 0, 0, 0], ["Ca", "3a", 0, 0, 0.4865], ["Pb", "3a", 0, 0, 0.2156], ["U", "3a", 0, 0, 0.6967], ["O", "9b", 0.0142, 0.736, 0.6096], ["O", "9b", 0.0113, 0.3694, 0.4278]], "relaxed_in": "r²SCAN", "starting_structure": "a calculated one from the Alexandria database"}, "ground_state": {"method": "r²SCAN", "program": "dft", "energy_above_hull_meV_per_atom": 81, "band_gap_eV": 1.77, "band_gap_with_spin_orbit_eV": 1.57, "magnetic_order": "none"}, "run_times": {"this_property": ["HSE06 single point (10 atoms, 4×4×4 k-mesh): 29 s on 16 vCPUs (Intel Xeon).", "HSE06 single point with band energies (10 atoms, 3×3×3 k-mesh, bands at 3 k-points): 34 s on 16 vCPUs (Intel Xeon).", "HSE06+SOC single point with band energies (10 atoms, 3×3×3 k-mesh, bands at 3 k-points): 60 s on 16 vCPUs (AMD EPYC).", "Together these used 33 vCPU-minutes."]}}